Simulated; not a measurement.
{"series": "Wet etching of Si(OH)F₂–GeH₃, with 3 further water molecules", "what_changes": "the etchant", "about": "These values are gathered from the members' own records, and the series may have further members that aren't given here. A pair of members is compared in the methods that have both. The methods disagree on it if two put it in opposite orders, each by more than any stated margin, and it's otherwise too close to tell if one is within that margin. Signs are counted likewise. A percentage is null where the mean size is within the margin. Agreement between methods doesn't show that they're right.", "quantities": [{"quantity": "the free-energy barrier at 25 °C, in kJ/mol, as the largest rise from the separate reactants, their complex or an intermediate", "methods_and_checks": ["Each cluster is a free molecule, whose name gives the bond that breaks after a dash, or as atoms 1 and 2 of its SMILES, and one step's rate isn't a film's etch rate. The functionals' values are def2-TZVPD single points by PySCF 2.15.1, in SMD water unless another continuum is named, on B3LYP-D4's structures, which a learned potential proposed, and with B3LYP-D4's vibrations. Any CCSD(T) is Psi4 1.11's DLPNO, with MP2's correction to the basis limit and ωB97M-V's solvation. The separate reactants are the cluster alone, and the etchant with its waters, each at 1 mol/L but for water, which is pure. Every method's barrier is along the path whose top is the lowest found by ωB97M-V, though it may start from a minimum beside that path, and every method's highest free energy is on that same path, which needn't be the lowest by the other methods. These calculations missed their check against measurements. ωB97M-V's barriers are 13 kJ/mol (17%) off on average for molecules in water, and order 49 of 53 clearly different pairs rightly, but its differences are about as far off as the measured ones are large. Against films' etch rates it's 27 kJ/mol (30%) off for Si, Ge and their compounds, and 44 (54%) too low for metals' oxides. It orders only 24 of 35 clear pairs of films rightly, and wrongly makes nitride faster than silica in dilute HF, and Ge slower than Si in H₂O₂.", {"for": ["OH⁻"], "about": "Water's own path also runs in such a bath, so a barrier above water's doesn't mean that this etchant slows the step."}, {"for": ["H₂O₂, as an oxidant", "HO₂⁻, as an oxidant", "peracetic acid, as an oxidant"], "about": "In our oxidations by peroxides, ωB97M-V is on average 14 kJ/mol (about 12% of the barrier) above CCSD(T) at 100 highest saddles whose O–O is over 1.7 Å, by up to 49, but on average level with it at 292 shorter ones. So a barrier with a long O–O is probably too high, and its choice between two mechanisms with unlike O–O lengths is unreliable."}, {"for": ["H₂O₂, as an oxidant", "HO₂⁻, as an oxidant", "peracetic acid, as an oxidant"], "about": "The products' complex is the lowest oxidised form that was found, which may lie further steps beyond the last saddle."}], "members": [{"member": "water", "note": "Associative.", "ωB97M-V": 69.6, "PBE0-D3(BJ)": 67.7, "r²SCAN-D4": 58.0, "LC-ωPBE-D3(BJ)": 87.7, "ωB97M-V in C-PCM": 77.8}, {"member": "OH⁻", "note": "Associative.", "ωB97M-V": 49.5, "PBE0-D3(BJ)": 47.6, "r²SCAN-D4": 43.3, "LC-ωPBE-D3(BJ)": 47.7, "ωB97M-V in C-PCM": 47.7}, {"member": "HF", "note": "Associative.", "ωB97M-V": 72.4, "PBE0-D3(BJ)": 74.8, "r²SCAN-D4": 65.2, "LC-ωPBE-D3(BJ)": 95.3, "ωB97M-V in C-PCM": 82.4}, {"member": "F⁻", "note": "Associative.", "ωB97M-V": 50.5, "PBE0-D3(BJ)": 50.6, "r²SCAN-D4": 47.1, "LC-ωPBE-D3(BJ)": 75.2, "CCSD(T)": 47.2, "ωB97M-V in C-PCM": 45.8}, {"member": "HF₂⁻", "note": "Associative.", "ωB97M-V": 42.8, "PBE0-D3(BJ)": 48.3, "r²SCAN-D4": 37.3, "LC-ωPBE-D3(BJ)": 67.7, "ωB97M-V in C-PCM": 46.6}, {"member": "H₂O₂, as an oxidant", "note": "Oxidation in several steps.", "ωB97M-V": 69.7, "PBE0-D3(BJ)": 54.4, "r²SCAN-D4": 28.9, "LC-ωPBE-D3(BJ)": 85.4, "ωB97M-V in C-PCM": 75.2}, {"member": "HO₂⁻, as an oxidant", "note": "Oxidation in several steps. Its record lists a doubt.", "ωB97M-V": 47.3, "PBE0-D3(BJ)": 47.3, "r²SCAN-D4": 42.6, "LC-ωPBE-D3(BJ)": 50.1, "ωB97M-V in C-PCM": 51.2}, {"member": "peracetic acid, as an oxidant", "note": "Oxidation in several steps.", "ωB97M-V": 63.0, "PBE0-D3(BJ)": 48.4, "r²SCAN-D4": 36.6, "LC-ωPBE-D3(BJ)": 81.9, "ωB97M-V in C-PCM": 70.9}], "agreement": {"margin": 4.0, "all methods": {"on_each_member's_sign": {"agree": 8, "disagree": 0}, "on_each_pair's_order": {"agree": 10, "disagree": 11, "too_close_to_tell": 7}}, "PBE0-D3(BJ) against ωB97M-V": {"on_each_member's_sign": {"agree": 8, "disagree": 0}, "on_each_pair's_order": {"agree": 14, "disagree": 0, "too_close_to_tell": 14}, "mean_difference": -3.21, "mean_absolute_difference_as_percent_of_the_mean_size": 9.0, "mean_absolute_difference_in_changes_between_members_as_percent_of_their_mean_size": 60.8}, "r²SCAN-D4 against ωB97M-V": {"on_each_member's_sign": {"agree": 8, "disagree": 0}, "on_each_pair's_order": {"agree": 13, "disagree": 8, "too_close_to_tell": 7}, "mean_difference": -13.2, "mean_absolute_difference_as_percent_of_the_mean_size": 22.8, "mean_absolute_difference_in_changes_between_members_as_percent_of_their_mean_size": 99.4}, "LC-ωPBE-D3(BJ) against ωB97M-V": {"on_each_member's_sign": {"agree": 8, "disagree": 0}, "on_each_pair's_order": {"agree": 19, "disagree": 2, "too_close_to_tell": 7}, "mean_difference": 15.8, "mean_absolute_difference_as_percent_of_the_mean_size": 27.9, "mean_absolute_difference_in_changes_between_members_as_percent_of_their_mean_size": 81.3}, "ωB97M-V in C-PCM against ωB97M-V": {"on_each_member's_sign": {"agree": 8, "disagree": 0}, "on_each_pair's_order": {"agree": 20, "disagree": 0, "too_close_to_tell": 8}, "mean_difference": 4.1, "mean_absolute_difference_as_percent_of_the_mean_size": 9.9, "mean_absolute_difference_in_changes_between_members_as_percent_of_their_mean_size": 42.6}}}, {"quantity": "the path's highest free energy above the separate reactants at 25 °C, in kJ/mol", "methods_and_checks": ["Each cluster is a free molecule, whose name gives the bond that breaks after a dash, or as atoms 1 and 2 of its SMILES, and one step's rate isn't a film's etch rate. The functionals' values are def2-TZVPD single points by PySCF 2.15.1, in SMD water unless another continuum is named, on B3LYP-D4's structures, which a learned potential proposed, and with B3LYP-D4's vibrations. Any CCSD(T) is Psi4 1.11's DLPNO, with MP2's correction to the basis limit and ωB97M-V's solvation. The separate reactants are the cluster alone, and the etchant with its waters, each at 1 mol/L but for water, which is pure. Every method's barrier is along the path whose top is the lowest found by ωB97M-V, though it may start from a minimum beside that path, and every method's highest free energy is on that same path, which needn't be the lowest by the other methods. These calculations missed their check against measurements. ωB97M-V's barriers are 13 kJ/mol (17%) off on average for molecules in water, and order 49 of 53 clearly different pairs rightly, but its differences are about as far off as the measured ones are large. Against films' etch rates it's 27 kJ/mol (30%) off for Si, Ge and their compounds, and 44 (54%) too low for metals' oxides. It orders only 24 of 35 clear pairs of films rightly, and wrongly makes nitride faster than silica in dilute HF, and Ge slower than Si in H₂O₂.", {"for": ["OH⁻"], "about": "Water's own path also runs in such a bath, so a barrier above water's doesn't mean that this etchant slows the step."}, {"for": ["H₂O₂, as an oxidant", "HO₂⁻, as an oxidant", "peracetic acid, as an oxidant"], "about": "In our oxidations by peroxides, ωB97M-V is on average 14 kJ/mol (about 12% of the barrier) above CCSD(T) at 100 highest saddles whose O–O is over 1.7 Å, by up to 49, but on average level with it at 292 shorter ones. So a barrier with a long O–O is probably too high, and its choice between two mechanisms with unlike O–O lengths is unreliable."}, {"for": ["H₂O₂, as an oxidant", "HO₂⁻, as an oxidant", "peracetic acid, as an oxidant"], "about": "The products' complex is the lowest oxidised form that was found, which may lie further steps beyond the last saddle."}], "members": [{"member": "water", "ωB97M-V": 69.6, "PBE0-D3(BJ)": 67.7, "r²SCAN-D4": 58.0, "LC-ωPBE-D3(BJ)": 87.7, "ωB97M-V in C-PCM": 77.8}, {"member": "OH⁻", "ωB97M-V": 17.3, "PBE0-D3(BJ)": 16.5, "r²SCAN-D4": 7.4, "LC-ωPBE-D3(BJ)": 21.4, "ωB97M-V in C-PCM": 8.2}, {"member": "HF", "ωB97M-V": 72.4, "PBE0-D3(BJ)": 74.8, "r²SCAN-D4": 65.2, "LC-ωPBE-D3(BJ)": 95.3, "ωB97M-V in C-PCM": 82.4}, {"member": "F⁻", "ωB97M-V": 39.1, "PBE0-D3(BJ)": 44.3, "r²SCAN-D4": 33.3, "LC-ωPBE-D3(BJ)": 70.9, "CCSD(T)": 39.7, "ωB97M-V in C-PCM": 27.9}, {"member": "HF₂⁻", "ωB97M-V": 42.6, "PBE0-D3(BJ)": 48.3, "r²SCAN-D4": 32.3, "LC-ωPBE-D3(BJ)": 67.7, "ωB97M-V in C-PCM": 38.4}, {"member": "H₂O₂, as an oxidant", "ωB97M-V": 69.7, "PBE0-D3(BJ)": 54.4, "r²SCAN-D4": 28.9, "LC-ωPBE-D3(BJ)": 85.4, "ωB97M-V in C-PCM": 75.2}, {"member": "HO₂⁻, as an oxidant", "ωB97M-V": 28.1, "PBE0-D3(BJ)": 25.1, "r²SCAN-D4": 18.6, "LC-ωPBE-D3(BJ)": 32.6, "ωB97M-V in C-PCM": 25.8}, {"member": "peracetic acid, as an oxidant", "ωB97M-V": 63.0, "PBE0-D3(BJ)": 48.4, "r²SCAN-D4": 36.6, "LC-ωPBE-D3(BJ)": 81.9, "ωB97M-V in C-PCM": 70.9}], "agreement": {"margin": 4.0, "all methods": {"on_each_member's_sign": {"agree": 8, "disagree": 0}, "on_each_pair's_order": {"agree": 18, "disagree": 2, "too_close_to_tell": 8}}, "PBE0-D3(BJ) against ωB97M-V": {"on_each_member's_sign": {"agree": 8, "disagree": 0}, "on_each_pair's_order": {"agree": 23, "disagree": 0, "too_close_to_tell": 5}, "mean_difference": -2.79, "mean_absolute_difference_as_percent_of_the_mean_size": 12.2, "mean_absolute_difference_in_changes_between_members_as_percent_of_their_mean_size": 37.3}, "r²SCAN-D4 against ωB97M-V": {"on_each_member's_sign": {"agree": 8, "disagree": 0}, "on_each_pair's_order": {"agree": 20, "disagree": 2, "too_close_to_tell": 6}, "mean_difference": -15.2, "mean_absolute_difference_as_percent_of_the_mean_size": 30.2, "mean_absolute_difference_in_changes_between_members_as_percent_of_their_mean_size": 49.3}, "LC-ωPBE-D3(BJ) against ωB97M-V": {"on_each_member's_sign": {"agree": 8, "disagree": 0}, "on_each_pair's_order": {"agree": 23, "disagree": 0, "too_close_to_tell": 5}, "mean_difference": 17.6, "mean_absolute_difference_as_percent_of_the_mean_size": 35.1, "mean_absolute_difference_in_changes_between_members_as_percent_of_their_mean_size": 45.3}, "ωB97M-V in C-PCM against ωB97M-V": {"on_each_member's_sign": {"agree": 8, "disagree": 0}, "on_each_pair's_order": {"agree": 23, "disagree": 0, "too_close_to_tell": 5}, "mean_difference": 0.6, "mean_absolute_difference_as_percent_of_the_mean_size": 14.5, "mean_absolute_difference_in_changes_between_members_as_percent_of_their_mean_size": 39.5}}}, {"quantity": "the free energy of the whole reaction with the neutral reagent, between separate molecules with no explicit water at 25 °C, in kJ/mol", "methods_and_checks": ["Each cluster is a free molecule, whose name gives the bond that breaks after a dash, or as atoms 1 and 2 of its SMILES, and one step's rate isn't a film's etch rate. The functionals' values are def2-TZVPD single points by PySCF 2.15.1, in SMD water unless another continuum is named, on B3LYP-D4's structures, which a learned potential proposed, and with B3LYP-D4's vibrations. Any CCSD(T) is Psi4 1.11's DLPNO, with MP2's correction to the basis limit and ωB97M-V's solvation. The separate reactants are the cluster alone, and the etchant with its waters, each at 1 mol/L but for water, which is pure.", "Against eight measured equilibria, ωB97M-V's net reactions are 28 kJ/mol (109%) too favourable for the four in which HF replaces a borate's OH, and 6 (47%) off on average for the rest.", {"for": ["HF"], "about": "Against the NBS tables (Wagman et al., J. Phys. Chem. Ref. Data 11, Suppl. 2, 1982), ωB97M-V in SMD hydrates a lone HF 14 kJ/mol (43%) too weakly, and a water 4 kJ/mol (16%) too strongly, which by itself makes the side with HF too high."}], "members": [{"member": "water", "ωB97M-V": -108.0, "PBE0-D3(BJ)": -95.1, "r²SCAN-D4": -109.6, "LC-ωPBE-D3(BJ)": -99.6, "CCSD(T)": -108.0, "ωB97M-V in C-PCM": -114.9}, {"member": "HF", "ωB97M-V": -127.9, "PBE0-D3(BJ)": -114.1, "r²SCAN-D4": -132.4, "LC-ωPBE-D3(BJ)": -117.6, "CCSD(T)": -130.4, "ωB97M-V in C-PCM": -132.1}, {"member": "H₂O₂, as an oxidant", "ωB97M-V": -471.5, "PBE0-D3(BJ)": -452.7, "r²SCAN-D4": -465.3, "LC-ωPBE-D3(BJ)": -465.0, "CCSD(T)": -481.4, "ωB97M-V in C-PCM": -470.3}, {"member": "peracetic acid, as an oxidant", "ωB97M-V": -474.9, "PBE0-D3(BJ)": -453.7, "r²SCAN-D4": -459.2, "LC-ωPBE-D3(BJ)": -469.4, "CCSD(T)": -482.0, "ωB97M-V in C-PCM": -471.7}], "agreement": {"margin": 4.0, "all methods": {"on_each_member's_sign": {"agree": 4, "disagree": 0}, "on_each_pair's_order": {"agree": 5, "disagree": 1}}, "PBE0-D3(BJ) against ωB97M-V": {"on_each_member's_sign": {"agree": 4, "disagree": 0}, "on_each_pair's_order": {"agree": 5, "disagree": 0, "too_close_to_tell": 1}, "mean_difference": 16.7, "mean_absolute_difference_as_percent_of_the_mean_size": 5.6, "mean_absolute_difference_in_changes_between_members_as_percent_of_their_mean_size": 2.1}, "r²SCAN-D4 against ωB97M-V": {"on_each_member's_sign": {"agree": 4, "disagree": 0}, "on_each_pair's_order": {"agree": 5, "disagree": 0, "too_close_to_tell": 1}, "mean_difference": 3.95, "mean_absolute_difference_as_percent_of_the_mean_size": 2.4, "mean_absolute_difference_in_changes_between_members_as_percent_of_their_mean_size": 4.7}, "LC-ωPBE-D3(BJ) against ωB97M-V": {"on_each_member's_sign": {"agree": 4, "disagree": 0}, "on_each_pair's_order": {"agree": 5, "disagree": 0, "too_close_to_tell": 1}, "mean_difference": 7.68, "mean_absolute_difference_as_percent_of_the_mean_size": 2.6, "mean_absolute_difference_in_changes_between_members_as_percent_of_their_mean_size": 1.1}, "CCSD(T) against ωB97M-V": {"on_each_member's_sign": {"agree": 4, "disagree": 0}, "on_each_pair's_order": {"agree": 5, "disagree": 0, "too_close_to_tell": 1}, "mean_difference": -4.88, "mean_absolute_difference_as_percent_of_the_mean_size": 1.6, "mean_absolute_difference_in_changes_between_members_as_percent_of_their_mean_size": 2.4}, "ωB97M-V in C-PCM against ωB97M-V": {"on_each_member's_sign": {"agree": 4, "disagree": 0}, "on_each_pair's_order": {"agree": 5, "disagree": 0, "too_close_to_tell": 1}, "mean_difference": -1.68, "mean_absolute_difference_as_percent_of_the_mean_size": 1.3, "mean_absolute_difference_in_changes_between_members_as_percent_of_their_mean_size": 2.5}}}]}